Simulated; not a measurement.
{"formula": "Fe3Co4Rh", "space_group": "P4/mmm", "property": "electric field gradients and quadrupole couplings", "method": {"name": "r²SCAN", "program": "dft", "known_error": "In our tests on 74 crystals, none a known magnet or with a U, 83 quadrupole couplings lay typically 10% from the measured ones, but small ones can be far off, and in four salts with nearly degenerate d orbitals Fe's Mössbauer splittings were mostly 1.6 to 3 times too large."}, "notes": ["The gradients are for atoms at rest. Vzz is the tensor's principal value of largest size. A coupling is the size of eQVzz/h, for the isotope's tabulated quadrupole moment Q (Stone, IAEA, INDC(NDS)-0833, 2021). A site's number counts its element's sites in the structure's order.", "The gradients are those of the magnetic state, whose order, uneven filling of the orbitals or slight distortion can give a site a gradient or an asymmetry that the structure's symmetry forbids. Where it makes a site's atoms differ, the largest is given. An NQR line leaves out the hyperfine field of that order, which would split it.", "The remaining notes are on the crystal's structure and ground state.", "r²SCAN puts the magnetic metals Cr, Fe and Co too low in energy beside many of their compounds, so one that has been made can seem unstable, most of all where that element is among its competing phases.", "r²SCAN can give a metal moments that are too large, or that the real one lacks, and can choose the wrong order."], "caution": "Some of these results are doubtful; see the notes after them.", "values": {"sites": {"Fe1": {"Vzz_1e21_V_per_m2": 0.04, "asymmetry": 0.0}, "Fe2": {"Vzz_1e21_V_per_m2": -0.04}, "Fe3": {"Vzz_1e21_V_per_m2": 0.54, "asymmetry": 0.0}, "Co": {"Vzz_1e21_V_per_m2": 0.44, "asymmetry": 0.02, "Vzz_axis": "along c", "isotope": "59Co", "quadrupole_coupling_size_MHz": 4.47, "highest_NQR_line_MHz": 0.957}, "Rh": {"Vzz_1e21_V_per_m2": 2.13, "asymmetry": 0.0}}}, "structure": {"cell": {"a": 4.004, "c": 5.866}, "sites": [["Fe", "1a", 0, 0, 0], ["Fe", "1b", 0, 0, 0.5], ["Fe", "1c", 0.5, 0.5, 0], ["Co", "4i", 0, 0.5, 0.2392], ["Rh", "1d", 0.5, 0.5, 0.5]], "relaxed_in": "r²SCAN", "starting_structure": "a calculated one from the Alexandria database"}, "ground_state": {"method": "r²SCAN", "program": "dft", "energy_above_hull_meV_per_atom": 34, "magnetic_order": "ferromagnetic"}, "notes_on_the_results": {"notes": ["By Löwdin's projections, Co's d orbitals hold 7.73 electrons, and dxy + dx²−y² − (dxz + dyz)/2 − dz² is +0.02, with z along the axis of Vzz. These counts move charge from anions to cations, so they compare only between sites with like neighbours, and to about 0.03 electron. A positive imbalance makes Vzz more positive, but uneven p orbitals, which aren't counted, often outweigh it.", "At Fe1, Fe2, Fe3 and Rh, a coarser mesh of k-points may change the gradient by up to a quarter, or by 0.04 × 10²¹ V/m² where it is small.", "At Fe2 the asymmetry comes out as 0.00. Only Vzz is given as a value, and it shows only that the gradient is near zero, since in a metal so small a one may be mostly the k-mesh's noise.", "The remaining notes are on the crystal's structure and ground state.", "The ground state leaves out spin–orbit coupling, which is strong on Rh, and can change or remove the moments, and with them the order and any gap."]}, "run_times": {"this_property": ["r²SCAN single point with electric field gradients, 2 runs (8 atoms, spin-polarised): 59 s (1,936 k-points) and 2.9 min (4,000 k-points) on 16 vCPUs (Intel Xeon).", "r²SCAN single point (8 atoms, 864 k-points, spin-polarised): 2.4 min on 4 vCPUs (Intel Xeon).", "Together these used 72 vCPU-minutes."]}}